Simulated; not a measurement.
{"material": "amorphous SiO₂/largely crystalline HfO₂ with an oxide layer of 75% Sn and 25% Sr", "family": "dipole layers between amorphous silica and largely crystalline hafnia", "design": {"dopant": "Sr", "codopant": "Sn", "share": 75}, "added_cations_1e14_per_cm2": {"Sn": 5.44, "Sr": 1.81}, "method": "Learned potentials made this structure. NEP89 quenched the two films, and PET-MAD relaxed them, and then, with every mass set to 25 u, melted the middle of the stack at 5000 K, held it at 3200 K for 4.5 ps, cooled it to 1400 K in 9 ps and then to 100 K, and relaxed it. r²SCAN at 500 eV (PAW, Γ point, dipole correction) then relaxed it for up to 12 steps, towards 0.12 eV/Å. Atoms tagged 0 stayed where the potentials put them, and those tagged 2 moved as one body. The undoped stacks' and crystalline oxides' values were calculated beforehand in the DFT code, with the same PAW files. A threshold shift is the vacuum step of a blank, which is the same stack with a layer of HfO₂, less this stack's.", "check_against_measurements": "This method missed its check: for six elements, differences between mean shifts were 0.32 V off, where 0.25 was allowed and predicting no change gives 0.44. That supports a large change's direction, and not its size. The other quantities are unchecked. No measured shift was compared for Sn. Measured with Sr alone, in other stacks: the most negative of five caps of unknown dose (Kirsch et al., Applied Physics Letters, 2008), whose shifts were 0.25 to 0.6 V in size (Sivasubramani et al., VLSI Symposium 2007).", "limits": "There is no silicon channel, gate metal or fixed charge, and the layer was put at the interface by hand. The potentials have no explicit long-range electrostatics. PET-MAD's energies favour large dipoles more than r²SCAN's do, so it probably exaggerates differences between layers. The slab's free faces can set its gap. The melt's height is fixed by an assumed volume for each oxide, which the added thickness mostly repeats.", "note": "This is one small glass. Its step scatters from glass to glass by 0.6 to 1.2 V, depending on the layer, so only the mean of many is a prediction. A state's shares are as the DFT code divides it among the atoms, and another division would give other shares.", "zero_of_the_shifts": "The blank only adds HfO₂ to HfO₂, which should shift nothing, yet its vacuum step lies 0.26 ± 0.05 V from that of the stack with no layer, for an unknown cause. So the zero of these shifts is unsure by about that much, and those from the blank were mostly more negative than the measured ones.", "threshold_shift_of_all_cells_V": {"mean": -0.288, "standard_error": 0.073, "cells": 123, "mean_from_the_stack_with_no_layer": -0.022}, "r2SCAN": {"vacuum_step_hafnia_less_silica_eV": -1.369, "slab_gap_eV": 2.556, "highest_filled_state_shares": {"Si": 0.01, "O": 0.96, "Hf": 0.03, "Sn": 0.0, "Sr": 0.0}, "lowest_empty_state_shares": {"Si": 0.02, "O": 0.55, "Hf": 0.03, "Sn": 0.39, "Sr": 0.01}, "threshold_shift_V": 0.748, "largest_force_left_eV_per_angstrom": 0.095, "dopants": {"Sn": {"effective_coordination_number": 5.04, "oxygen_bond_angstrom": 2.032, "share_of_its_oxygens_on_Si": 0.52, "share_of_its_oxygens_on_Hf": 0.35}, "Sr": {"effective_coordination_number": 6.64, "oxygen_bond_angstrom": 2.65, "share_of_its_oxygens_on_Si": 0.46, "share_of_its_oxygens_on_Hf": 0.54}}, "Si_O_Si_bridges": 39, "oxygens_on_one_Si": 18, "O_O_bonds": 0}, "structure_from_the_learned_potentials": {"cell_angstrom": [10.5, 10.5, 30.0], "elements": "Si O O Si Si O O O O Si O O O Si O Si O Si O O O O Si O Si Si Si Si O O Si O O O Si Si Si Si O O O O Si O O O Si O O O O O O O O Si O O O O O O O O O Si O Si O Si O Si O O O Hf O O Hf O Hf Hf Hf O O Hf Hf O Hf O O O Hf O Hf O O O O O Hf Hf O O Hf O Hf O O O O O O Hf Hf O O Hf O O O O O Hf O Hf O O O Hf O Hf O O O Hf Hf O O Hf O O O O Sn O O Sn O Sn O Sn Sn O Sn O Sr Sr O O O O O O O O", "tags": "0111101011101010110111000111001100110100100001010011111111011110001000012122112121212112222112111121222122111121111221221211222222122112121121211111111111111111111111", "positions_angstrom": [[6.169, 8.598, 8.821], [10.181, 8.382, 12.995], [10.14, 3.154, 10.152], [8.586, 8.065, 12.744], [6.839, 8.443, 17.335], [3.147, 6.063, 7.061], [2.564, 7.593, 11.336], [7.966, 6.501, 6.318], [5.068, 8.4, 10.032], [3.599, 9.32, 13.879], [9.574, 4.729, 14.999], [3.481, 0.656, 8.481], [6.607, 4.638, 12.618], [1.668, 5.991, 7.752], [4.44, 8.83, 12.562], [1.436, 3.488, 6.452], [8.283, 7.544, 11.222], [2.203, 2.564, 13.357], [7.749, 8.847, 9.012], [3.708, 5.589, 16.067], [4.996, 1.331, 10.492], [0.021, 8.159, 10.252], [9.06, 3.06, 6.798], [9.16, 4.525, 7.442], [2.323, 1.757, 8.669], [0.03, 4.068, 11.48], [5.134, 5.087, 12.267], [1.195, 7.026, 10.611], [2.502, 4.258, 5.439], [5.231, 5.897, 5.661], [8.939, 7.88, 9.766], [9.22, 3.929, 12.37], [0.892, 1.212, 9.19], [1.892, 6.64, 9.231], [4.232, 7.797, 11.298], [0.493, 5.367, 15.575], [6.396, 6.218, 6.805], [0.472, 9.706, 13.58], [6.425, 4.864, 7.742], [9.197, 1.808, 7.831], [0.022, 9.872, 15.13], [5.918, 7.503, 7.661], [6.14, 3.351, 7.166], [2.119, 2.193, 7.116], [5.834, 2.175, 8.235], [2.885, 2.774, 9.803], [3.899, 4.96, 6.089], [1.636, 5.578, 14.431], [10.445, 3.09, 5.858], [4.702, 3.563, 6.416], [4.272, 0.214, 14.523], [3.157, 1.762, 12.322], [0.509, 5.624, 11.179], [1.224, 3.434, 12.438], [5.038, 6.394, 11.339], [3.909, 2.426, 11.031], [4.466, 3.844, 11.476], [8.858, 0.779, 10.174], [7.493, 2.953, 6.283], [4.158, 5.6, 13.463], [7.846, 9.549, 12.896], [7.424, 1.829, 13.087], [2.058, 9.547, 13.435], [9.209, 6.753, 8.649], [0.376, 6.528, 6.831], [5.028, 0.92, 8.9], [6.829, 4.811, 15.217], [9.854, 1.72, 9.314], [5.696, 10.062, 8.4], [9.309, 6.097, 7.201], [1.32, 4.409, 7.812], [3.206, 5.124, 14.641], [7.286, 10.164, 22.743], [7.497, 8.359, 18.818], [2.032, 2.428, 24.509], [5.536, 3.8, 23.033], [1.698, 1.678, 14.632], [0.138, 5.973, 18.859], [3.788, 6.383, 24.136], [2.015, 8.712, 20.682], [2.036, 3.798, 23.036], [5.345, 10.243, 19.246], [9.035, 9.05, 23.036], [5.51, 8.932, 20.876], [5.539, 5.238, 24.56], [7.231, 2.197, 20.394], [0.249, 7.303, 20.417], [7.284, 7.638, 22.552], [0.288, 6.385, 24.136], [0.283, 7.637, 22.552], [9.036, 7.679, 24.509], [5.442, 6.348, 20.316], [2.113, 9.883, 18.817], [5.538, 10.488, 24.559], [3.649, 7.277, 20.317], [9.08, 1.178, 20.78], [8.713, 6.244, 20.409], [8.986, 3.622, 20.856], [2.033, 7.678, 24.511], [7.988, 5.323, 17.433], [2.035, 9.049, 23.037], [7.288, 6.384, 24.135], [3.781, 7.637, 22.553], [3.23, 3.458, 14.399], [0.286, 1.135, 24.134], [0.286, 10.162, 22.746], [0.216, 2.311, 20.479], [0.123, 8.66, 18.882], [9.378, 10.399, 17.482], [0.079, 3.365, 18.777], [0.282, 2.386, 22.55], [3.489, 0.537, 19.893], [7.221, 0.215, 19.8], [1.89, 4.789, 18.821], [7.061, 7.381, 20.536], [9.036, 10.488, 24.559], [3.779, 2.386, 22.55], [3.751, 7.443, 16.858], [0.288, 4.914, 22.746], [2.037, 10.487, 24.56], [1.971, 6.1, 20.641], [5.533, 2.43, 24.505], [3.952, 8.728, 18.699], [10.38, 8.746, 16.759], [2.039, 5.236, 24.561], [3.786, 1.136, 24.134], [9.033, 2.43, 24.505], [3.786, 4.913, 22.746], [5.534, 7.679, 24.507], [9.036, 3.8, 23.034], [8.113, 2.467, 15.594], [7.287, 1.136, 24.132], [3.785, 10.162, 22.746], [0.647, 0.637, 19.482], [5.605, 3.43, 20.982], [5.535, 9.05, 23.035], [3.921, 2.538, 20.223], [7.281, 2.389, 22.549], [7.708, 3.147, 18.616], [9.151, 10.123, 19.487], [9.037, 5.238, 24.559], [9.096, 8.723, 20.966], [7.287, 4.915, 22.744], [3.73, 8.236, 15.042], [8.638, 0.701, 12.092], [10.47, 0.524, 12.746], [6.102, 9.897, 17.279], [7.899, 3.69, 13.778], [1.151, 4.525, 16.77], [3.488, 1.6, 15.794], [2.447, 0.858, 17.271], [8.23, 6.28, 15.622], [6.87, 3.505, 16.798], [5.526, 1.756, 19.195], [9.045, 4.748, 19.085], [10.296, 6.818, 16.013], [0.026, 1.932, 16.565], [6.763, 0.347, 15.03], [3.38, 3.5, 18.62], [8.014, 7.01, 13.796], [1.881, 8.647, 17.093], [5.772, 7.306, 16.986], [5.344, 2.29, 16.183], [3.118, 6.36, 18.496], [1.989, 3.375, 20.813], [8.117, 8.232, 16.312]]}, "structure_after_r2SCAN": {"cell_angstrom": [10.5, 10.5, 30.0], "elements": "Si O O Si Si O O O O Si O O O Si O Si O Si O O O O Si O Si Si Si Si O O Si O O O Si Si Si Si O O O O Si O O O Si O O O O O O O O Si O O O O O O O O O Si O Si O Si O Si O O O Hf O O Hf O Hf Hf Hf O O Hf Hf O Hf O O O Hf O Hf O O O O O Hf Hf O O Hf O Hf O O O O O O Hf Hf O O Hf O O O O O Hf O Hf O O O Hf O Hf O O O Hf Hf O O Hf O O O O Sn O O Sn O Sn O Sn Sn O Sn O Sr Sr O O O O O O O O", "tags": "0111101011101010110111000111001100110100100001010011111111011110001000012122112121212112222112111121222122111121111221221211222222122112121121211111111111111111111111", "positions_angstrom": [[6.169, 8.598, 8.821], [10.042, 8.385, 12.993], [10.13, 3.184, 10.064], [8.455, 8.083, 12.696], [6.494, 8.356, 17.274], [3.147, 6.063, 7.061], [2.491, 7.617, 11.325], [7.966, 6.501, 6.318], [5.074, 8.404, 10.055], [3.433, 9.267, 13.862], [9.334, 4.728, 14.828], [3.481, 0.656, 8.481], [6.55, 4.722, 12.541], [1.668, 5.991, 7.752], [4.337, 8.8, 12.577], [1.436, 3.488, 6.452], [8.236, 7.507, 11.186], [2.09, 2.524, 13.303], [7.749, 8.847, 9.012], [3.446, 5.513, 16.041], [4.978, 1.325, 10.497], [-0.012, 8.168, 10.245], [9.06, 3.06, 6.798], [9.16, 4.525, 7.442], [2.323, 1.757, 8.669], [-0.047, 4.053, 11.428], [5.03, 5.091, 12.268], [1.143, 7.019, 10.592], [2.502, 4.258, 5.439], [5.231, 5.897, 5.661], [8.92, 7.875, 9.756], [9.119, 3.764, 12.27], [0.892, 1.212, 9.19], [1.892, 6.64, 9.231], [4.158, 7.802, 11.278], [0.248, 5.335, 15.457], [6.396, 6.218, 6.805], [0.32, 9.715, 13.573], [6.425, 4.864, 7.742], [9.197, 1.808, 7.831], [-0.174, 9.879, 15.114], [5.918, 7.503, 7.661], [6.14, 3.351, 7.166], [2.119, 2.193, 7.116], [5.834, 2.175, 8.235], [2.89, 2.785, 9.786], [3.899, 4.96, 6.089], [1.442, 5.546, 14.362], [10.445, 3.09, 5.858], [4.702, 3.563, 6.416], [4.108, 0.14, 14.531], [3.043, 1.699, 12.278], [0.419, 5.626, 11.158], [1.138, 3.419, 12.386], [4.879, 6.356, 11.294], [3.861, 2.388, 11.04], [4.392, 3.781, 11.573], [8.847, 0.784, 10.163], [7.493, 2.953, 6.283], [4.055, 5.596, 13.476], [7.72, 9.568, 12.8], [7.252, 1.814, 13.05], [1.902, 9.54, 13.412], [9.209, 6.753, 8.649], [0.376, 6.528, 6.831], [5.028, 0.92, 8.9], [6.583, 4.77, 15.098], [9.854, 1.72, 9.314], [5.696, 10.062, 8.4], [9.309, 6.097, 7.201], [1.32, 4.409, 7.812], [3.021, 5.087, 14.577], [6.862, 10.044, 22.66], [7.15, 8.299, 18.756], [1.608, 2.308, 24.426], [5.112, 3.68, 22.95], [1.558, 1.642, 14.579], [-0.238, 5.889, 18.796], [3.364, 6.264, 24.053], [1.611, 8.616, 20.605], [1.612, 3.678, 22.953], [4.972, 10.149, 19.161], [8.611, 8.93, 22.953], [5.11, 8.82, 20.793], [5.114, 5.118, 24.477], [6.82, 2.125, 20.308], [-0.142, 7.224, 20.339], [6.86, 7.518, 22.469], [-0.136, 6.265, 24.053], [-0.141, 7.517, 22.469], [8.612, 7.56, 24.426], [5.058, 6.242, 20.248], [1.755, 9.792, 18.776], [5.114, 10.368, 24.476], [3.275, 7.18, 20.262], [8.683, 1.092, 20.669], [8.315, 6.154, 20.325], [8.577, 3.529, 20.769], [1.609, 7.558, 24.428], [7.73, 5.263, 17.313], [1.611, 8.929, 22.954], [6.864, 6.265, 24.052], [3.356, 7.517, 22.47], [3.079, 3.438, 14.328], [-0.138, 1.016, 24.051], [-0.138, 10.043, 22.663], [-0.189, 2.218, 20.385], [-0.272, 8.577, 18.79], [8.977, 10.326, 17.376], [-0.325, 3.276, 18.678], [-0.142, 2.267, 22.467], [3.113, 0.422, 19.859], [6.821, 0.131, 19.743], [1.518, 4.708, 18.765], [6.666, 7.288, 20.456], [8.612, 10.368, 24.476], [3.355, 2.267, 22.467], [3.424, 7.363, 16.825], [-0.136, 4.794, 22.663], [1.612, 10.367, 24.477], [1.582, 6.014, 20.58], [5.109, 2.31, 24.422], [3.584, 8.624, 18.648], [10.051, 8.687, 16.687], [1.615, 5.117, 24.478], [3.362, 1.016, 24.051], [8.609, 2.31, 24.422], [3.362, 4.793, 22.663], [5.11, 7.559, 24.424], [8.612, 3.681, 22.951], [7.91, 2.469, 15.539], [6.863, 1.016, 24.049], [3.361, 10.043, 22.663], [0.276, 0.564, 19.374], [5.183, 3.331, 20.896], [5.111, 8.931, 22.952], [3.512, 2.425, 20.142], [6.857, 2.269, 22.466], [7.278, 3.127, 18.545], [8.742, 10.031, 19.387], [8.613, 5.118, 24.476], [8.699, 8.636, 20.879], [6.863, 4.796, 22.661], [3.483, 8.165, 15.016], [8.514, 0.745, 12.058], [10.327, 0.542, 12.753], [5.746, 9.801, 17.2], [7.765, 3.675, 13.69], [0.821, 4.477, 16.681], [3.283, 1.511, 15.774], [2.22, 0.726, 17.21], [7.965, 6.237, 15.521], [6.602, 3.489, 16.678], [5.124, 1.66, 19.115], [8.671, 4.667, 19.01], [10.025, 6.779, 15.902], [-0.21, 1.844, 16.496], [6.607, 0.301, 15.009], [2.944, 3.355, 18.521], [7.822, 7.058, 13.739], [1.538, 8.559, 17.052], [5.438, 7.198, 16.996], [5.123, 2.225, 16.126], [2.761, 6.257, 18.445], [1.579, 3.282, 20.729], [7.778, 8.156, 16.252]]}, "run_times": ["melt and quench of 2 cells with the learned potential PET-MAD, 64 runs (166 atoms): 2,169 to 5,450 s each on 4 vCPUs (AMD EPYC, Intel Xeon).", "r²SCAN relaxation, 127 runs (166 atoms): 110 to 1,096 s each on 16 vCPUs (AMD EPYC, Intel Xeon).", "HSE06 single point, 4 runs (166 atoms): 696 to 1,161 s each on 16 vCPUs (Intel Xeon)."]}